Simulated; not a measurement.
{"formula": "Si2ON2", "space_group": "Cmc2_1", "property": "point defect", "of": {"defect": "O on N's site"}, "method": {"name": "DD-RSH-CAM supercell at one k-point, with the atoms relaxed from where r²SCAN left them after a search in PBEsol, and corrected for its size, with r²SCAN's changes of energy in a larger supercell of 160 atoms", "program": "VASP 6.6.1, with our DFT code for the band gap and the permittivities, and pydefect 0.10.1 for the correction", "known_error": "This sort of defect wasn't checked systematically, but donors' levels deeper than 0.1 eV were 0.4 eV from measured ones on average, and anion vacancies' 0.2 eV; those tests had no larger supercell and no relaxation in the hybrid."}, "notes": ["Charges from +1 to −1 were calculated, in a supercell of 80 atoms whose images lie 10.5 Å apart. There, at one mean-value k-point, away from Γ, VASP relaxed twelve defect structures with PBEsol, and then, with r²SCAN, the best at each charge that the defect held. A relaxation stops, often at its first step in the second functional, once it is predicted to gain under 4 meV more in the first or 8 meV in the second, and that gain is counted. One that runs out of steps may have up to 50 meV left. The size correction (after Kumagai and Oba) uses a static permittivity of 5.3 to 6.4 by axis.", "Only the nearest neighbours are listed, so longer bonds may be left out.", "In our tests on nine oxides of Zn, Cd or main-group metals, DD-RSH-CAM's gap was always wider than the measured one, by 0.7 eV on average. So this gap may be too wide, and levels may lie nearer one edge or both than is given.", "The remaining notes are on the crystal's structure and ground state.", "The gap in r²SCAN is typically 20 to 30% too narrow, by our tests."], "structure": {"cell": {"a": 8.885, "b": 5.501, "c": 4.856}, "sites": [["Si", "8b", 0.1768, 0.1506, 0], ["O", "4a", 0, 0.2108, 0.0513], ["N", "8b", 0.2183, 0.1241, 0.6552]], "relaxed_in": "r²SCAN", "starting_structure": "a measured one from the Crystallography Open Database"}, "values": {"host_band_gap_eV": 8.13, "stable_charges": [1, -1], "further_charges_may_be_stable": true, "transition_levels": [{"charges": "+1/-1", "above_valence_band_eV": 5.68, "below_conduction_band_eV": 2.45}]}, "ground_state": {"method": "r²SCAN", "program": "our DFT code", "energy_above_hull_meV_per_atom": 0, "magnetic_order": "none"}, "notes_on_the_results": {"notes": ["VASP then relaxed the perfect cell and three of the defect's structures in DD-RSH-CAM, on the same lattice. The perfect cell's atoms moved by up to 0.10 Å, which gained 0.27 eV, and the defect's structures were given the same moves beforehand. The valence-band top is the perfect cell's highest level, moved by r²SCAN's step from its k-point to the true top. The gap of 8.13 eV is DD-RSH-CAM's by our DFT code on r²SCAN's structure, less the 0.11 eV by which relaxing narrowed it at the cell's k-point. DD-RSH-CAM's share of exact exchange falls from 100% at short range to 31% at long range, which is the inverse of the crystal's electronic permittivity, and is half way between at 0.3 Å.", "With r²SCAN, VASP also relaxed the states that are stable or nearly so in a larger supercell, of 160 atoms whose images lie 13.2 Å apart, and corrected them likewise. That changed their energies by −0.03 eV at +1, −0.05 eV at 0 and −0.05 eV at −1. DD-RSH-CAM wasn't run in that cell, and its energies at those charges are given the same changes.", "As the Fermi level rises through the gap, the defect's charge goes from +1 to −1. (+1/−1) lies 5.68 eV above the valence-band top and 2.45 eV below the conduction-band bottom. It takes more than one electron at once, but there the charge 0 lies 0.00 eV higher, so near that a negative U isn't shown.", "Counting from the valence-band top, the study from r²SCAN's energies, in HSE06's gap of 6.6 eV, has (+1/−1) at 4.59 eV. That puts (+1/−1) 2.02 eV below HSE06's conduction-band bottom.", "At a charge of +1, it has 3 Si at 1.76 to 1.79 Å, where N had 3 Si at 1.72 Å. At a charge of −1, it has 2 Si at 1.61 Å, where N had 3 Si at 1.72 Å, and lies 0.3 Å off the site, and one Si atom has moved 1.3 Å away from the defect's site.", "The defect's own relaxation in DD-RSH-CAM gained 0.02 eV at +1, 0.06 eV at 0 and 0.10 eV at −1.", "The following capture's numbers are only for information, and aren't settled, since one of its two states isn't counted as stable. At a charge of −1 the defect can capture a hole from the valence-band top, which frees 5.68 eV. The atoms then move, by 2.1 amu^½ Å in mass-weighted distance, and give 1.48 eV to phonons, so the emission peaks at 4.20 eV. Of that relaxation, 0.26 eV is the correction for the cell's size, mostly for the ions' polarisation beyond it. The motion and its forces are only those within the cell. By the forces that set off that motion, the phonons' mean energy is 77 meV, and so the Huang–Rhys factor is 19. That makes the band 0.80 eV wide at half its height in the cold, and 0.84 eV at 300 K. The two states' parabolas cross 3.0 eV up, which is the classical barrier to capture without light. Any error in DD-RSH-CAM's gap passes into these energies. This capture is at the level (0/−1), 5.68 eV above the valence-band top and 2.46 eV below the conduction-band bottom. That isn't among the levels above, since the state at a charge of 0 misses being stable by 0.00 eV where it comes nearest. In that state, with one unpaired electron and 55% of the atoms' spin on one Si, it has 2 Si at 1.62 Å, where N had 3 Si at 1.72 Å, and one Si atom has moved 1.0 Å away from the defect's site."]}, "run_times": {"this_property": ["Our DFT code, r²SCAN DFPT permittivity and Born charges with their ground state (10 atoms, 72 k-points, further k-points of its own for the field's response): 9 s on 4 vCPUs (AMD EPYC).", "Our DFT code, RPA@r²SCAN dielectric matrix at one q-point with its ground state (10 atoms, 6 k-points, 1,065 empty bands, 150 eV screening cutoff): 17 s on 16 vCPUs (AMD EPYC).", "Our DFT code, DD-RSH-CAM single point (10 atoms, 60 k-points): 16 s on 16 vCPUs (AMD EPYC).", "Our DFT code, DD-RSH-CAM's screened stand-in single point with band energies (10 atoms, 60 k-points, bands at 2 k-points): 23 s on 16 vCPUs (AMD EPYC).", "Our DFT code, r²SCAN single point (10 atoms, 72 k-points): 4 s on 4 vCPUs (AMD EPYC).", "Our DFT code, HSE06 single point with band energies (10 atoms, 60 k-points, bands at 2 k-points): 28 s on 16 vCPUs (AMD EPYC).", "Our DFT code, r²SCAN single point with band energies (10 atoms, 180 k-points, bands at 4 k-points): 5 s on 4 vCPUs (AMD EPYC).", "Our DFT code, r²SCAN DFPT Γ-point phonons, permittivity and Born charges with their ground state (10 atoms, 72 k-points, further k-points of its own for the field's response): 14 s on 16 vCPUs (AMD EPYC).", "pydefect, finite-size charge corrections, 15 runs: 2 s each on 4 vCPUs, summing to 30 s.", "Its runs, timed or not, include those on the perfect crystal, and the semilocal search for the defect's structures."]}}